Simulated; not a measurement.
{"material": "amorphous Ta₇₀Si₃₀ oxide", "family": "amorphous high-κ oxides", "design": {"base": "Ta", "second": "Si", "second_percent": 30, "third": null, "third_percent": 0, "fourth": null, "fourth_percent": 0, "nitrogen": 0}, "nominal_atomic_percent": {"O": 70.15, "Si": 8.96, "Ta": 20.9}, "method": "One cell of this glass, which learned potentials quenched from the melt and DFT then relaxed. One cell's values scatter about the glass's. Springs kept the hot anions from pairing. So fast a quench leaves more disorder than a real glass has, and the composition may really crystallise or unmix. VASP then calculated the cells in r²SCAN+rVV10 at one k-point, without spin. A cell counts as relaxed if no force is over 0.15 eV/Å. A learned potential proposes how the ions follow a strain or a field, and directions in which it slides are pinned. That can leave one cell's modulus a fifth too high. The moduli are Voigt's averages, an upper bound. Neighbours are counted within 1.32 times the cation's usual distance to its three nearest anions, and their means are over the cations. The mean bond length averages each kind of bond's median. The formation energy is from the elements' crystals and molecules, whose runs had their own cutoff and k-meshes, with no correction. The electrons' responses are plain r²SCAN's. The spectrum is of independent electrons on a finer mesh, with the empty bands raised by HSE06's shift. Tauc's line is fitted where α is 30,000 to 200,000 per cm, and no gap is given where it ends well below the cells' lowest transitions. The index is at 633 nm, from ε∞ in a finite field, with that spectrum's dispersion.", "check_against_measurements": {"summary": "Against measurements on dense films and bulk glasses of oxides and oxynitrides, this method's mean error, and its root-mean-square error in a change, were: density 1% low and 5% (45 cases); Young's modulus 18% low and 21% (29 cases); index 1% high and 3% (34 cases); dielectric constant κ 3% low and 37% (76 cases); Tauc gap 13% low and 23% (31 cases, and 1 with no value). Over amorphous materials of all sorts, they were 1% high and 2% for 50 bond lengths, and 1% high and 13% for 53 coordination numbers. No formation energy or thermal conductivity was compared.", "properties": {"density": {"bar": "met", "least_change_taken_as_resolved": "12%"}, "Young's modulus": {"bar": "missed, with an error in a change of 21% (23% among films), against a bar of 11% and 64% for predicting no change", "least_change_taken_as_resolved": "26%"}, "refractive index": {"bar": "missed, with an error in a change of 4.1% among films, against a bar of 3.5% and 19% for predicting no change", "least_change_taken_as_resolved": "7%"}, "dielectric constant κ": {"bar": "missed, with an error in a change of 37% (45% among films), against a bar of 15% and 90% for predicting no change", "least_change_taken_as_resolved": "57%"}, "Tauc gap": {"bar": "missed, with an error in a change of 23%, against a bar of 9% and 39% for predicting no change", "least_change_taken_as_resolved": "26%"}, "mean bond length": {"bar": "missed, with an error in a change of 2.7% among films, against a bar of 2% and 22% for predicting no change", "least_change_taken_as_resolved": "4%"}, "mean coordination number": {"bar": "missed, with an error in a change of 13% (15% among films), against a bar of 10% and 69% for predicting no change", "least_change_taken_as_resolved": "17%"}}}, "atoms_in_the_cell": {"O": 73, "Si": 9, "Ta": 22}, "density_g_per_cm3": 6.05, "youngs_modulus_gpa": 95.948, "mean_coordination": 5.226, "mean_bond_length_angstrom": 1.874, "formation_energy_ev_per_atom": -3.0, "static_dielectric_constant": 11.93, "refractive_index": 1.922, "tauc_gap_ev": 4.959, "bulk_modulus_gpa": 64.871, "shear_modulus_gpa": 38.272, "electronic_dielectric_constant": 3.564, "hse06_gap_between_levels_at_gamma_ev": 4.981, "failures": [], "structure_from_the_learned_potential": {"cubic_cell_side_angstrom": 11.45, "positions_angstrom": {"O": [[1.12, 4.204, 1.815], [4.635, 8.9, 8.693], [6.202, 10.574, 7.336], [4.299, 3.329, 8.841], [3.715, 8.542, 1.237], [7.848, 8.655, 6.109], [0.767, 10.992, 10.327], [5.283, 4.599, 2.373], [1.543, 5.817, 4.913], [8.331, 10.33, 3.964], [10.439, 8.037, 10.814], [2.143, 7.862, 3.429], [4.114, 6.155, 5.894], [7.196, 7.717, 1.477], [5.171, 0.494, 1.409], [2.86, 4.028, 3.621], [0.385, 6.576, 8.511], [6.716, 7.227, 8.563], [0.527, 1.443, 0.991], [2.344, 1.449, 10.416], [9.749, 7.922, 8.155], [5.683, 10.301, 4.917], [1.958, 1.213, 3.272], [6.006, 10.14, 11.189], [7.917, 4.501, 2.714], [3.452, 9.167, 6.142], [0.405, 9.937, 7.955], [6.976, 1.089, 5.231], [10.487, 8.635, 5.658], [2.468, 11.231, 1.003], [6.847, 2.191, 7.416], [7.325, 1.181, 9.899], [2.491, 4.728, 7.426], [10.102, 6.915, 1.623], [0.553, 3.643, 5.611], [1.935, 4.032, 10.823], [6.319, 4.649, 8.041], [3.645, 10.476, 3.388], [4.661, 4.295, 0.05], [0.581, 1.15, 8.192], [10.625, 6.192, 6.274], [8.724, 5.61, 9.096], [7.763, 5.476, 0.51], [10.527, 4.881, 3.569], [4.202, 0.634, 6.56], [4.294, 6.299, 8.653], [1.617, 7.554, 6.595], [8.925, 1.46, 2.886], [8.493, 6.912, 3.958], [9.636, 2.214, 7.929], [3.35, 2.526, 1.223], [7.971, 5.984, 6.613], [4.848, 3.502, 6.051], [11.061, 11.393, 3.007], [2.871, 6.165, 1.559], [8.994, 2.998, 5.125], [11.288, 2.524, 3.402], [6.926, 3.825, 10.385], [6.95, 2.344, 1.071], [5.889, 9.539, 2.473], [8.11, 11.289, 1.004], [10.09, 9.493, 1.584], [1.006, 8.117, 1.109], [11.051, 2.537, 10.222], [10.008, 3.472, 1.29], [8.909, 0.02, 6.439], [4.558, 8.025, 4.155], [5.39, 7.419, 10.802], [0.06, 3.91, 8.093], [10.903, 5.323, 10.85], [4.527, 1.674, 3.809], [5.073, 1.686, 10.509], [2.738, 10.912, 8.41]], "Si": [[1.158, 11.17, 8.731], [0.494, 1.23, 2.676], [4.921, 9.534, 3.739], [7.425, 5.84, 8.132], [10.841, 8.231, 0.946], [1.491, 0.509, 11.419], [11.102, 2.429, 8.611], [2.425, 7.709, 1.823], [5.242, 7.484, 9.198]], "Ta": [[9.041, 7.226, 5.684], [3.58, 0.624, 2.386], [9.369, 3.278, 3.159], [6.606, 0.588, 0.139], [9.232, 11.0, 2.528], [3.45, 2.974, 10.6], [4.237, 10.252, 7.401], [3.452, 4.38, 1.907], [8.373, 6.415, 2.064], [0.739, 5.132, 6.79], [0.884, 4.326, 3.842], [5.2, 1.758, 5.5], [7.367, 10.427, 5.819], [6.495, 4.117, 0.885], [6.23, 2.644, 9.213], [4.335, 4.905, 7.335], [8.482, 1.844, 6.492], [2.957, 7.455, 5.137], [5.592, 8.687, 0.789], [11.41, 8.276, 7.226], [10.272, 6.621, 9.572], [0.06, 3.752, 0.198]]}}, "structure_relaxed_by_dft": {"cubic_cell_side_angstrom": 11.403, "positions_angstrom": {"O": [[1.104, 4.125, 1.803], [4.663, 8.832, 8.429], [6.215, 10.67, 7.374], [4.298, 3.3, 8.788], [3.689, 8.571, 1.293], [7.866, 8.624, 6.201], [0.844, 10.911, 10.243], [5.248, 4.656, 2.347], [1.518, 5.795, 4.823], [8.21, 10.243, 3.991], [10.336, 8.008, 10.773], [2.028, 7.93, 3.412], [4.098, 6.175, 5.897], [7.188, 7.766, 1.464], [5.156, 0.486, 1.394], [2.861, 4.01, 3.597], [0.374, 6.517, 8.53], [6.724, 7.164, 8.613], [0.515, 1.399, 0.984], [2.364, 1.429, 10.381], [9.712, 7.858, 8.106], [5.515, 10.017, 5.172], [1.949, 1.251, 3.275], [6.004, 10.145, 11.135], [7.864, 4.511, 2.667], [3.199, 9.111, 6.035], [0.487, 9.879, 7.888], [6.956, 1.009, 5.176], [10.503, 8.551, 5.62], [2.47, 11.171, 1.035], [6.797, 2.184, 7.321], [7.351, 1.208, 9.845], [2.502, 4.625, 7.371], [10.086, 6.865, 1.64], [0.568, 3.617, 5.604], [1.931, 4.017, 10.796], [6.303, 4.598, 8.024], [3.661, 10.501, 3.459], [4.642, 4.305, 0.033], [0.633, 1.144, 8.121], [10.552, 6.11, 6.26], [8.714, 5.493, 9.031], [7.708, 5.535, 0.481], [10.463, 4.844, 3.55], [4.157, 0.677, 6.41], [4.284, 6.256, 8.653], [1.578, 7.29, 6.64], [8.863, 1.425, 2.919], [8.408, 6.921, 3.95], [9.615, 2.217, 7.866], [3.362, 2.518, 1.213], [7.899, 5.959, 6.579], [4.882, 3.563, 5.978], [11.005, 11.31, 3.026], [2.803, 6.186, 1.598], [8.903, 3.025, 5.088], [11.197, 2.485, 3.391], [6.917, 3.818, 10.357], [6.935, 2.352, 1.09], [5.876, 9.544, 2.555], [8.094, 11.245, 1.015], [10.008, 9.429, 1.612], [0.989, 8.139, 1.045], [11.008, 2.463, 10.167], [9.925, 3.412, 1.261], [8.904, 0.003, 6.438], [4.468, 7.919, 4.063], [5.274, 7.524, 10.752], [0.089, 3.905, 8.094], [10.853, 5.276, 10.835], [4.582, 1.749, 3.742], [5.084, 1.693, 10.46], [2.822, 10.881, 8.28]], "Si": [[1.246, 11.121, 8.646], [0.482, 1.194, 2.677], [4.861, 9.456, 3.786], [7.407, 5.788, 8.114], [10.774, 8.196, 0.938], [1.51, 0.474, 11.373], [11.086, 2.409, 8.552], [2.377, 7.748, 1.824], [5.217, 7.483, 9.14]], "Ta": [[9.008, 7.187, 5.676], [3.591, 0.661, 2.392], [9.31, 3.265, 3.132], [6.613, 0.618, 0.131], [9.16, 10.928, 2.569], [3.455, 2.966, 10.547], [4.258, 10.21, 7.159], [3.417, 4.398, 1.876], [8.331, 6.429, 2.071], [0.763, 5.138, 6.783], [0.876, 4.259, 3.832], [5.227, 1.815, 5.449], [7.357, 10.38, 5.864], [6.483, 4.14, 0.886], [6.232, 2.653, 9.157], [4.331, 4.907, 7.294], [8.452, 1.836, 6.445], [2.874, 7.413, 5.08], [5.571, 8.722, 0.826], [11.385, 8.212, 7.222], [10.204, 6.559, 9.561], [0.045, 3.683, 0.191]]}}, "run_times": ["melt and quench on the learned potential PET-MAD-S 1.6 (with VASP's single points, to correct its pressure), 6 runs (97 to 104 atoms): 3,472 to 9,896 s each on 4 vCPUs (AMD EPYC, Intel Xeon).", "r²SCAN+rVV10 relaxation in VASP, 6 runs (97 to 104 atoms): 358 to 1,567 s each on 16 vCPUs (AMD EPYC, Intel Xeon).", "r²SCAN response to a field in VASP, 4 runs (97 to 104 atoms): 1,051 to 2,190 s each on 16 vCPUs (AMD EPYC, Intel Xeon).", "r²SCAN+rVV10 force constants in VASP, 4 runs (97 to 104 atoms): 656 to 841 s each on 16 vCPUs (AMD EPYC, Intel Xeon).", "r²SCAN+rVV10 elastic constants in VASP, 6 runs (97 to 104 atoms): 760 to 1,418 s each on 16 vCPUs (AMD EPYC, Intel Xeon).", "HSE06 levels in VASP, 4 runs (97 to 104 atoms): 183 to 288 s each on 16 vCPUs (AMD EPYC, Intel Xeon).", "r²SCAN optical spectrum in VASP, 4 runs (97 to 104 atoms): 427 to 1,349 s each on 16 vCPUs (AMD EPYC, Intel Xeon)."]}